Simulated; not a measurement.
{"formula": "Ba2InTaO6", "space_group": "Fm-3m", "property": "point defect", "of": {"defect": "Pm on In's site"}, "method": {"name": "HSE06 supercell at one k-point, with the atoms held where r²SCAN left them after a search in PBEsol, and corrected for its size, with the 4f electrons of Pm held in the core, as many as Pm³⁺ has", "program": "VASP 6.6.1, with our DFT code for the band gap and the permittivities, and pydefect 0.10.1 for the correction", "known_error": "This sort of defect wasn't checked systematically, but donors' levels deeper than 0.1 eV were 0.3 eV from measured ones on average, and anion vacancies' 0.5 eV; any level at which the 4f shell of Pm gains or loses an electron is missing, and so is any charge that needs one."}, "notes": ["An electron that might trap itself beside it wasn't sought.", "The remaining notes are on the crystal's structure and ground state.", "In a wide-gap oxide of Ti, V, Nb, Ta, Mo or W, the gap in r²SCAN is typically 0 to 15% below the measured edge of absorption, by our tests."], "caution": "Some of these results are doubtful; see the notes after them.", "values": {"stable_charges": null, "transition_levels": null}, "structure": {"cell": {"a": 8.305}, "sites": [["Ba", "8c", 0.25, 0.25, 0.25], ["In", "4a", 0, 0, 0], ["Ta", "4b", 0.5, 0.5, 0.5], ["O", "24e", 0.2604, 0, 0]], "relaxed_in": "r²SCAN", "starting_structure": "a calculated one from the Materials Project"}, "ground_state": {"method": "r²SCAN", "program": "our DFT code", "energy_above_hull_meV_per_atom": 0, "magnetic_order": "none"}, "notes_on_the_results": {"notes": ["Charges from +4 to −4 were calculated, in a supercell of 60 atoms whose images lie 10.2 Å apart. There, at one mean-value k-point, away from Γ, VASP relaxed 34 defect structures with PBEsol, and then, with r²SCAN, the best at each charge that the defect held. A relaxation stops, often at its first step in the second functional, once it is predicted to gain under 4 meV more in the first or 8 meV in the second, and that gain is counted. One that runs out of steps may have up to 50 meV left. The size correction (after Kumagai and Oba) uses a static permittivity of 26.", "VASP then ran HSE06 on four of the defect's structures and on the perfect cell, with the atoms held. Those are the states that were stable in r²SCAN or might become so, and the hybrid hasn't tested any other charge. The valence-band top is the perfect cell's highest level, moved by r²SCAN's step from its k-point to the true top, and the gap of 5.9 eV is HSE06's by our DFT code. These values leave out spin–orbit coupling, which narrows the ground state's gap by 0.05 eV.", "Its levels in HSE06 aren't settled, since the study in r²SCAN, with self-interaction taken out, traps a hole on it, and the hybrid binds it less than that study does, and by under 0.6 eV if at all, on a structure from that study.", "Counting from the valence-band top, the study from r²SCAN's energies, in the same gap, has (+1/0) at 0.53 eV. That study's energy at a charge of +1 isn't plain r²SCAN's, whose self-interaction tends to spread a carrier. The trapped hole's energy is taken from its orbital, as calculated in the same structure without that carrier. Not all of that study's levels are settled.", "These further numbers aren't settled. By HSE06's own states, at +2, +1, 0 and −4, (+2/+1) lies 0.06 eV above the valence-band top, (+1/0) lies 0.28 eV above the valence-band top and (0/−4) lies 0.23 eV below the conduction-band bottom. The energy of so spread an electron depends on the cell. At its one k-point, the perfect crystal's lowest empty level lies 0.08 eV above the conduction-band bottom, and the electron gains up to 0.15 eV by exchange with itself."]}, "run_times": {"this_property": ["Our DFT code, HSE06 single point with band energies (10 atoms, 4×4×4 k-mesh, bands at 1 k-point): 33 s on 16 vCPUs (Intel Xeon).", "Our DFT code, r²SCAN single point with band energies (10 atoms, 5×5×5 k-mesh, bands at 4 k-points): 6 s on 4 vCPUs (Intel Xeon).", "Our DFT code, r²SCAN DFPT Γ-point phonons, permittivity and Born charges with their ground state (10 atoms, 4×4×4 k-mesh, further k-points of its own for the field's response): 30 s on 4 vCPUs (AMD EPYC).", "pydefect, finite-size charge corrections, 41 runs: 1 to 3 s each on 4 vCPUs, summing to 87 s.", "Its runs, timed or not, include those on the perfect crystal, and the semilocal search for the defect's structures."]}}